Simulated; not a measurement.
{"material": "amorphous La₀.₉Ti₀.₁O₀.₉₄N₀.₄ on 4H-SiC", "family": "amorphous insulators on GaN and silicon carbide", "design": {"channel": "4H-SiC", "host": "La", "guest": "Ti", "share": 0.1, "nitrogen": 0.3}, "what": "one periodic stack of amorphous La₀.₉Ti₀.₁O₀.₉₄N₀.₄ and 4H-SiC(0001), with two interfaces", "formula": "La35Ti4C120H24N19O44Si120", "method": "Quenched from the melt with the learned potential PET-MAD, and partly relaxed in r²SCAN with the channel's inner planes held. The barriers use this stack's line-up, HSE06 edges for the channel, and dielectric-dependent PBE0 edges for the vibrating glass. The channel is two mirrored halves, whose backs are capped with hydrogen and face each other across a gap.", "check_against_measurements": {"summary": "Barriers for holes were compared with 18 photoemission values from three groups, mostly of simple oxides on GaN. A change of insulator within one group's values was 0.63 eV off, against 1.03 eV for predicting no change, but among the metal oxides alone it was hardly better than predicting no change. Barriers for electrons failed the same check (1.6 eV off, no better than no change), and oxynitrides, the interface's own dipole and the other properties are unchecked.", "properties": {"barrier for holes": {"bar": "missed, with an error in a change of 0.63 eV, where 0.5 was allowed and predicting no change gives 1.03", "least_change_taken_as_resolved": "0.65 eV"}}, "failed": {"barrier for electrons": "an error in a change of 1.63 eV, against a bar of 0.50 and 1.60 for predicting no change"}}, "known_limit": "Against 12 measured cases on GaN and SiC, ten of this method's conduction edges were within about 0.8 eV, as often high as low. MgO's was about 3 eV too low, and that of an oxide of Al and Ti 1.5 eV too high. So a change in the barrier for electrons between insulators was no better than predicting none.", "caveats": ["By our own rule, a cell is partly crystallised if its cations' strongest Bragg peak is over half a perfect crystal's. Glassy ones have 0.15 to 0.4 of it, and some lie between.", "The hybrid's gaps of these glasses can miss those of real films by about 2 eV either way. Silica's is 9.9 eV against a measured 8.9 (Afanas'ev and Stesmans, 2000), and MgO's barriers on GaN are 2.3 eV for holes and 0.1 for electrons, against a measured 1.2 and 2.8 (Supardan and colleagues, 2019)."], "quench_ps": 13.8, "partly_crystallised": false, "strongest_bragg_peak_of_the_cations": 0.369, "barriers_ev": {"electrons": -0.47, "holes": 0.529}, "r2scan_gap_at_one_k_point_ev": 1.399, "largest_force_left_ev_angstrom": 0.34, "structure_from_learned_potential": {"lattice_angstrom": [[9.228, 5.328, 0.0], [-9.228, 5.328, 0.0], [0.0, 0.0, 48.256]], "sites_fractional": [["Si", 0.0029, 0.5014, 0.5684], ["Si", 0.1699, 0.8352, 0.5638], ["Si", 0.9973, 0.0038, 0.5673], ["Si", 0.1657, 0.3337, 0.5674], ["Si", 0.3377, 0.6732, 0.5684], ["Si", 0.3297, 0.1663, 0.5677], ["Si", 0.5008, 0.4986, 0.5717], ["Si", 0.6666, 0.8381, 0.5698], ["Si", 0.5003, 0.0079, 0.5682], ["Si", 0.6704, 0.3383, 0.5691], ["Si", 0.8424, 0.6708, 0.57], ["Si", 0.8283, 0.1697, 0.5666], ["C", 0.1692, 0.6677, 0.5544], ["C", 0.3344, 0.0036, 0.5537], ["C", 0.1653, 0.1676, 0.5543], ["C", 0.3354, 0.5029, 0.556], ["C", 0.5021, 0.8394, 0.5553], ["C", 0.4996, 0.3337, 0.5559], ["C", 0.6701, 0.6691, 0.5575], ["C", 0.8311, 0.0018, 0.5547], ["C", 0.6647, 0.1711, 0.5541], ["C", 0.8369, 0.504, 0.5554], ["C", 0.0017, 0.8376, 0.5547], ["C", 0.9998, 0.3344, 0.5544], ["Si", 0.1671, 0.6665, 0.5154], ["Si", 0.3338, 0.0007, 0.5151], ["Si", 0.1665, 0.167, 0.5155], ["Si", 0.3343, 0.5007, 0.5165], ["Si", 0.5008, 0.8344, 0.5162], ["Si", 0.5001, 0.3338, 0.5165], ["Si", 0.667, 0.6667, 0.5173], ["Si", 0.8324, 0.9998, 0.5158], ["Si", 0.666, 0.1675, 0.5156], ["Si", 0.8334, 0.5005, 0.5163], ["Si", 0.9998, 0.8336, 0.5155], ["Si", 0.9999, 0.3336, 0.5157], ["C", 0.1667, 0.5, 0.5028], ["C", 0.3333, 0.8333, 0.5028], ["C", 0.1667, 1.0, 0.5028], ["C", 0.3333, 0.3333, 0.5028], ["C", 0.5, 0.6667, 0.5028], ["C", 0.5, 0.1667, 0.5028], ["C", 0.6667, 0.5, 0.5028], ["C", 0.8333, 0.8333, 0.5028], ["C", 0.6667, 1.0, 0.5028], ["C", 0.8333, 0.3333, 0.5028], ["C", 0.0, 0.6667, 0.5028], ["C", 0.0, 0.1667, 0.5028], ["Si", 0.1667, 0.5, 0.4635], ["Si", 0.3333, 0.8333, 0.4635], ["Si", 0.1667, 1.0, 0.4635], ["Si", 0.3333, 0.3333, 0.4635], ["Si", 0.5, 0.6667, 0.4635], ["Si", 0.5, 0.1667, 0.4635], ["Si", 0.6667, 0.5, 0.4635], ["Si", 0.8333, 0.8333, 0.4635], ["Si", 0.6667, 1.0, 0.4635], ["Si", 0.8333, 0.3333, 0.4635], ["Si", 0.0, 0.6667, 0.4635], ["Si", 0.0, 0.1667, 0.4635], ["C", 0.1667, 0.6667, 0.4505], ["C", 0.3333, 0.0, 0.4505], ["C", 0.1667, 0.1667, 0.4505], ["C", 0.3333, 0.5, 0.4505], ["C", 0.5, 0.8333, 0.4505], ["C", 0.5, 0.3333, 0.4505], ["C", 0.6667, 0.6667, 0.4505], ["C", 0.8333, 0.0, 0.4505], ["C", 0.6667, 0.1667, 0.4505], ["C", 0.8333, 0.5, 0.4505], ["C", 0.0, 0.8333, 0.4505], ["C", 0.0, 0.3333, 0.4505], ["Si", 0.1667, 0.6667, 0.4113], ["Si", 0.3333, 0.0, 0.4113], ["Si", 0.1667, 0.1667, 0.4113], ["Si", 0.3333, 0.5, 0.4113], ["Si", 0.5, 0.8333, 0.4113], ["Si", 0.5, 0.3333, 0.4113], ["Si", 0.6667, 0.6667, 0.4113], ["Si", 0.8333, 0.0, 0.4113], ["Si", 0.6667, 0.1667, 0.4113], ["Si", 0.8333, 0.5, 0.4113], ["Si", 0.0, 0.8333, 0.4113], ["Si", 0.0, 0.3333, 0.4113], ["C", 1.0, 0.5, 0.3984], ["C", 0.1667, 0.8333, 0.3984], ["C", 0.0, 0.0, 0.3984], ["C", 0.1667, 0.3333, 0.3984], ["C", 0.3333, 0.6667, 0.3984], ["C", 0.3333, 0.1667, 0.3984], ["C", 0.5, 0.5, 0.3984], ["C", 0.6667, 0.8333, 0.3984], ["C", 0.5, 1.0, 0.3984], ["C", 0.6667, 0.3333, 0.3984], ["C", 0.8333, 0.6667, 0.3984], ["C", 0.8333, 0.1667, 0.3984], ["Si", 1.0, 0.5, 0.3592], ["Si", 0.1667, 0.8333, 0.3592], ["Si", 0.0, 0.0, 0.3592], ["Si", 0.1667, 0.3333, 0.3592], ["Si", 0.3333, 0.6667, 0.3592], ["Si", 0.3333, 0.1667, 0.3592], ["Si", 0.5, 0.5, 0.3592], ["Si", 0.6667, 0.8333, 0.3592], ["Si", 0.5, 1.0, 0.3592], ["Si", 0.6667, 0.3333, 0.3592], ["Si", 0.8333, 0.6667, 0.3592], ["Si", 0.8333, 0.1667, 0.3592], ["C", 0.1667, 0.6667, 0.3461], ["C", 0.3333, 0.0, 0.3461], ["C", 0.1667, 0.1667, 0.3461], ["C", 0.3333, 0.5, 0.3461], ["C", 0.5, 0.8333, 0.3461], ["C", 0.5, 0.3333, 0.3461], ["C", 0.6667, 0.6667, 0.3461], ["C", 0.8333, 0.0, 0.3461], ["C", 0.6667, 0.1667, 0.3461], ["C", 0.8333, 0.5, 0.3461], ["C", 0.0, 0.8333, 0.3461], ["C", 0.0, 0.3333, 0.3461], ["H", 0.1667, 0.6667, 0.3239], ["H", 0.3333, 0.0, 0.3239], ["H", 0.1667, 0.1667, 0.3239], ["H", 0.3333, 0.5, 0.3239], ["H", 0.5, 0.8333, 0.3239], ["H", 0.5, 0.3333, 0.3239], ["H", 0.6667, 0.6667, 0.3239], ["H", 0.8333, 0.0, 0.3239], ["H", 0.6667, 0.1667, 0.3239], ["H", 0.8333, 0.5, 0.3239], ["H", 0.0, 0.8333, 0.3239], ["H", 0.0, 0.3333, 0.3239], ["Si", 0.0012, 0.5062, 0.995], ["Si", 0.1643, 0.8432, 0.0011], ["Si", 0.0067, 0.0061, 0.001], ["Si", 0.1737, 0.3383, 0.9996], ["Si", 0.3355, 0.6646, 0.9996], ["Si", 0.336, 0.1668, 0.0137], ["Si", 0.5043, 0.4988, 0.9977], ["Si", 0.6649, 0.8356, 0.9965], ["Si", 0.4931, 0.9918, 0.0004], ["Si", 0.6567, 0.3168, 0.9963], ["Si", 0.8351, 0.6742, 0.9997], ["Si", 0.839, 0.1677, 0.998], ["C", 0.1676, 0.6717, 0.011], ["C", 0.3341, 0.9987, 0.0154], ["C", 0.1699, 0.1715, 0.0149], ["C", 0.3381, 0.5008, 0.0128], ["C", 0.4993, 0.8308, 0.0129], ["C", 0.5033, 0.3336, 0.0135], ["C", 0.6657, 0.6686, 0.0118], ["C", 0.8354, 0.0004, 0.012], ["C", 0.6656, 0.1602, 0.0119], ["C", 0.8286, 0.4968, 0.0096], ["C", 0.9995, 0.8369, 0.0144], ["C", 0.0045, 0.339, 0.0111], ["Si", 0.1659, 0.6666, 0.0511], ["Si", 0.3337, 0.9982, 0.0542], ["Si", 0.1655, 0.1678, 0.0539], ["Si", 0.3345, 0.5009, 0.0519], ["Si", 0.5008, 0.8328, 0.0519], ["Si", 0.5029, 0.3356, 0.0532], ["Si", 0.6661, 0.6676, 0.0512], ["Si", 0.8326, 0.9993, 0.0514], ["Si", 0.6674, 0.1659, 0.0513], ["Si", 0.8324, 0.4985, 0.0504], ["Si", 0.9988, 0.833, 0.0527], ["Si", 0.0007, 0.3353, 0.051], ["C", 0.1667, 0.5, 0.0651], ["C", 0.3333, 0.8333, 0.0651], ["C", 0.1667, 1.0, 0.0651], ["C", 0.3333, 0.3333, 0.0651], ["C", 0.5, 0.6667, 0.0651], ["C", 0.5, 0.1667, 0.0651], ["C", 0.6667, 0.5, 0.0651], ["C", 0.8333, 0.8333, 0.0651], ["C", 0.6667, 1.0, 0.0651], ["C", 0.8333, 0.3333, 0.0651], ["C", 0.0, 0.6667, 0.0651], ["C", 0.0, 0.1667, 0.0651], ["Si", 0.1667, 0.5, 0.1044], ["Si", 0.3333, 0.8333, 0.1044], ["Si", 0.1667, 1.0, 0.1044], ["Si", 0.3333, 0.3333, 0.1044], ["Si", 0.5, 0.6667, 0.1044], ["Si", 0.5, 0.1667, 0.1044], ["Si", 0.6667, 0.5, 0.1044], ["Si", 0.8333, 0.8333, 0.1044], ["Si", 0.6667, 1.0, 0.1044], ["Si", 0.8333, 0.3333, 0.1044], ["Si", 0.0, 0.6667, 0.1044], ["Si", 0.0, 0.1667, 0.1044], ["C", 0.1667, 0.6667, 0.1174], ["C", 0.3333, 0.0, 0.1174], ["C", 0.1667, 0.1667, 0.1174], ["C", 0.3333, 0.5, 0.1174], ["C", 0.5, 0.8333, 0.1174], ["C", 0.5, 0.3333, 0.1174], ["C", 0.6667, 0.6667, 0.1174], ["C", 0.8333, 0.0, 0.1174], ["C", 0.6667, 0.1667, 0.1174], ["C", 0.8333, 0.5, 0.1174], ["C", 0.0, 0.8333, 0.1174], ["C", 0.0, 0.3333, 0.1174], ["Si", 0.1667, 0.6667, 0.1565], ["Si", 0.3333, 0.0, 0.1565], ["Si", 0.1667, 0.1667, 0.1565], ["Si", 0.3333, 0.5, 0.1565], ["Si", 0.5, 0.8333, 0.1565], ["Si", 0.5, 0.3333, 0.1565], ["Si", 0.6667, 0.6667, 0.1565], ["Si", 0.8333, 0.0, 0.1565], ["Si", 0.6667, 0.1667, 0.1565], ["Si", 0.8333, 0.5, 0.1565], ["Si", 0.0, 0.8333, 0.1565], ["Si", 0.0, 0.3333, 0.1565], ["C", 1.0, 0.5, 0.1695], ["C", 0.1667, 0.8333, 0.1695], ["C", 0.0, 0.0, 0.1695], ["C", 0.1667, 0.3333, 0.1695], ["C", 0.3333, 0.6667, 0.1695], ["C", 0.3333, 0.1667, 0.1695], ["C", 0.5, 0.5, 0.1695], ["C", 0.6667, 0.8333, 0.1695], ["C", 0.5, 1.0, 0.1695], ["C", 0.6667, 0.3333, 0.1695], ["C", 0.8333, 0.6667, 0.1695], ["C", 0.8333, 0.1667, 0.1695], ["Si", 1.0, 0.5, 0.2087], ["Si", 0.1667, 0.8333, 0.2087], ["Si", 0.0, 0.0, 0.2087], ["Si", 0.1667, 0.3333, 0.2087], ["Si", 0.3333, 0.6667, 0.2087], ["Si", 0.3333, 0.1667, 0.2087], ["Si", 0.5, 0.5, 0.2087], ["Si", 0.6667, 0.8333, 0.2087], ["Si", 0.5, 1.0, 0.2087], ["Si", 0.6667, 0.3333, 0.2087], ["Si", 0.8333, 0.6667, 0.2087], ["Si", 0.8333, 0.1667, 0.2087], ["C", 0.1667, 0.6667, 0.2218], ["C", 0.3333, 0.0, 0.2218], ["C", 0.1667, 0.1667, 0.2218], ["C", 0.3333, 0.5, 0.2218], ["C", 0.5, 0.8333, 0.2218], ["C", 0.5, 0.3333, 0.2218], ["C", 0.6667, 0.6667, 0.2218], ["C", 0.8333, 0.0, 0.2218], ["C", 0.6667, 0.1667, 0.2218], ["C", 0.8333, 0.5, 0.2218], ["C", 0.0, 0.8333, 0.2218], ["C", 0.0, 0.3333, 0.2218], ["H", 0.1667, 0.6667, 0.2439], ["H", 0.3333, 0.0, 0.2439], ["H", 0.1667, 0.1667, 0.2439], ["H", 0.3333, 0.5, 0.2439], ["H", 0.5, 0.8333, 0.2439], ["H", 0.5, 0.3333, 0.2439], ["H", 0.6667, 0.6667, 0.2439], ["H", 0.8333, 0.0, 0.2439], ["H", 0.6667, 0.1667, 0.2439], ["H", 0.8333, 0.5, 0.2439], ["H", 0.0, 0.8333, 0.2439], ["H", 0.0, 0.3333, 0.2439], ["O", 0.4179, 0.6786, 0.7629], ["La", 0.6439, 0.1156, 0.708], ["La", 0.4255, 0.883, 0.8505], ["Ti", 0.4888, 0.2831, 0.7468], ["O", 0.469, 0.4358, 0.7333], ["O", 0.6634, 0.8461, 0.6037], ["La", 0.9723, 0.7298, 0.8195], ["O", 0.6622, 0.3174, 0.7337], ["O", 0.1744, 0.6804, 0.8294], ["La", 0.7756, 0.499, 0.94], ["N", 0.3005, 0.2554, 0.8495], ["O", 0.8764, 0.689, 0.6037], ["O", 0.7787, 0.0399, 0.7325], ["O", 0.8427, 0.3633, 0.904], ["La", 0.8007, 0.1757, 0.8683], ["O", 0.0472, 0.0378, 0.9683], ["O", 0.1542, 0.8955, 0.7883], ["La", 0.3086, 0.5035, 0.6308], ["La", 0.2238, 0.1397, 0.804], ["N", 0.593, 0.7836, 0.6713], ["La", 0.1367, 0.9287, 0.625], ["O", 0.9822, 0.4275, 0.7638], ["La", 0.672, 0.7146, 0.8666], ["Ti", 0.0466, 0.5309, 0.7304], ["N", 0.0815, 0.4001, 0.6527], ["O", 0.0193, 0.509, 0.6013], ["O", 0.4375, 0.8865, 0.7214], ["O", 0.3636, 0.1319, 0.7242], ["La", 0.7167, 0.5252, 0.7014], ["La", 0.4797, 0.2784, 0.8804], ["O", 0.281, 0.1344, 0.9095], ["O", 0.2145, 0.3478, 0.7884], ["O", 0.9917, 0.0029, 0.6012], ["O", 0.9185, 0.1112, 0.9052], ["O", 0.5002, 0.4177, 0.6709], ["O", 0.2503, 0.7479, 0.8936], ["N", 0.1148, 0.7281, 0.7337], ["O", 0.4888, 0.0218, 0.6015], ["N", 0.9193, 0.4586, 0.6976], ["O", 0.7365, 0.6907, 0.9112], ["La", 0.2756, 0.2597, 0.6976], ["La", 0.6462, 0.0856, 0.9391], ["O", 0.1731, 0.8876, 0.9685], ["La", 0.6508, 0.2329, 0.8095], ["O", 0.9875, 0.0392, 0.7818], ["La", 0.3264, 0.2041, 0.9544], ["La", 0.4645, 0.6771, 0.7153], ["O", 0.158, 0.3215, 0.6012], ["O", 0.5094, 0.0824, 0.6671], ["Ti", 0.3202, 0.4414, 0.8579], ["La", 0.3426, 0.8462, 0.7694], ["N", 0.8476, 0.1679, 0.9627], ["La", 0.9691, 0.8457, 0.7535], ["La", 0.7811, 0.9426, 0.8103], ["N", 0.4961, 0.4883, 0.607], ["La", 0.4934, 0.6226, 0.9337], ["N", 0.6558, 0.8409, 0.9609], ["La", 0.4992, 0.2559, 0.6333], ["La", 0.2509, 0.9035, 0.6952], ["O", 0.8128, 0.1699, 0.5998], ["La", 0.835, 0.9199, 0.6931], ["La", 0.0504, 0.5574, 0.8732], ["La", 0.6878, 0.6816, 0.6328], ["O", 0.343, 0.685, 0.6021], ["Ti", 0.0039, 0.3482, 0.6868], ["N", 0.5043, 0.4683, 0.9629], ["O", 0.3105, 0.1444, 0.6014], ["O", 0.1947, 0.3301, 0.9659], ["N", 0.0077, 0.523, 0.9591], ["N", 0.566, 0.1501, 0.8542], ["La", 0.2243, 0.7549, 0.9417], ["O", 0.3355, 0.6527, 0.9655], ["O", 0.0586, 0.0556, 0.7214], ["La", 0.4686, 0.5258, 0.7869], ["O", 0.7875, 0.7299, 0.7917], ["O", 0.4437, 0.5909, 0.8322], ["N", 0.152, 0.427, 0.7151], ["O", 0.5263, 0.9712, 0.8027], ["La", 0.4826, 0.8865, 0.6386], ["La", 0.9542, 0.1662, 0.63], ["N", 0.4485, 0.492, 0.8868], ["N", 0.468, 0.2746, 0.7846], ["O", 0.8661, 0.1511, 0.6787], ["O", 0.8543, 0.1898, 0.8174], ["N", 0.6449, 0.912, 0.8637], ["N", 0.6194, 0.2771, 0.9614], ["O", 0.2044, 0.0857, 0.663], ["O", 0.8522, 0.7037, 0.9664], ["O", 0.6784, 0.3452, 0.6026], ["La", 0.0251, 0.3308, 0.9346], ["O", 0.8625, 0.7049, 0.6669], ["La", 0.0677, 0.4335, 0.8107], ["La", 0.8669, 0.9066, 0.9382], ["La", 0.0878, 0.0963, 0.876], ["N", 0.1143, 0.384, 0.8636], ["O", 0.4535, 0.9659, 0.9671], ["O", 0.7435, 0.7263, 0.724], ["La", 0.99, 0.5736, 0.6438], ["La", 0.0003, 0.2094, 0.7512], ["N", 0.216, 0.7887, 0.6518], ["O", 0.874, 0.4715, 0.8329], ["N", 0.9408, 0.9065, 0.8445]]}, "structure_after_r2scan": {"lattice_angstrom": [[9.228, 5.328, 0.0], [-9.228, 5.328, 0.0], [0.0, 0.0, 48.256]], "sites_fractional": [["Si", 0.0024, 0.4988, 0.5686], ["Si", 0.1692, 0.8332, 0.5586], ["Si", 0.9982, 0.0031, 0.5669], ["Si", 0.166, 0.3329, 0.5678], ["Si", 0.3392, 0.6714, 0.5691], ["Si", 0.3285, 0.1654, 0.568], ["Si", 0.5011, 0.4961, 0.5715], ["Si", 0.6678, 0.8379, 0.5697], ["Si", 0.5017, 0.0058, 0.5685], ["Si", 0.673, 0.3381, 0.5688], ["Si", 0.8444, 0.6691, 0.5694], ["Si", 0.83, 0.1684, 0.5673], ["C", 0.1699, 0.6663, 0.5548], ["C", 0.3344, 0.002, 0.5542], ["C", 0.166, 0.1674, 0.5543], ["C", 0.3357, 0.5019, 0.5562], ["C", 0.5022, 0.8377, 0.5556], ["C", 0.5002, 0.3314, 0.5561], ["C", 0.6712, 0.6682, 0.5577], ["C", 0.8321, 0.0011, 0.5547], ["C", 0.6659, 0.1696, 0.5545], ["C", 0.8382, 0.503, 0.5551], ["C", 0.0027, 0.8367, 0.5543], ["C", 0.0004, 0.3335, 0.5546], ["Si", 0.1672, 0.6655, 0.5149], ["Si", 0.3343, 0.001, 0.5146], ["Si", 0.1666, 0.1675, 0.5156], ["Si", 0.3346, 0.5005, 0.5167], ["Si", 0.5013, 0.8342, 0.5164], ["Si", 0.4999, 0.3333, 0.5166], ["Si", 0.6671, 0.6661, 0.5173], ["Si", 0.8327, 0.0003, 0.5159], ["Si", 0.6665, 0.167, 0.5159], ["Si", 0.8333, 0.4997, 0.5162], ["Si", 0.9996, 0.8337, 0.5146], ["Si", 0.9995, 0.333, 0.5159], ["C", 0.1667, 0.5, 0.5028], ["C", 0.3333, 0.8333, 0.5028], ["C", 0.1667, 1.0, 0.5028], ["C", 0.3333, 0.3333, 0.5028], ["C", 0.5, 0.6667, 0.5028], ["C", 0.5, 0.1667, 0.5028], ["C", 0.6667, 0.5, 0.5028], ["C", 0.8333, 0.8333, 0.5028], ["C", 0.6667, 1.0, 0.5028], ["C", 0.8333, 0.3333, 0.5028], ["C", 0.0, 0.6667, 0.5028], ["C", 0.0, 0.1667, 0.5028], ["Si", 0.1667, 0.5, 0.4635], ["Si", 0.3333, 0.8333, 0.4635], ["Si", 0.1667, 1.0, 0.4635], ["Si", 0.3333, 0.3333, 0.4635], ["Si", 0.5, 0.6667, 0.4635], ["Si", 0.5, 0.1667, 0.4635], ["Si", 0.6667, 0.5, 0.4635], ["Si", 0.8333, 0.8333, 0.4635], ["Si", 0.6667, 1.0, 0.4635], ["Si", 0.8333, 0.3333, 0.4635], ["Si", 0.0, 0.6667, 0.4635], ["Si", 0.0, 0.1667, 0.4635], ["C", 0.1667, 0.6667, 0.4505], ["C", 0.3333, 0.0, 0.4505], ["C", 0.1667, 0.1667, 0.4505], ["C", 0.3333, 0.5, 0.4505], ["C", 0.5, 0.8333, 0.4505], ["C", 0.5, 0.3333, 0.4505], ["C", 0.6667, 0.6667, 0.4505], ["C", 0.8333, 0.0, 0.4505], ["C", 0.6667, 0.1667, 0.4505], ["C", 0.8333, 0.5, 0.4505], ["C", 0.0, 0.8333, 0.4505], ["C", 0.0, 0.3333, 0.4505], ["Si", 0.1667, 0.6667, 0.4113], ["Si", 0.3333, 0.0, 0.4113], ["Si", 0.1667, 0.1667, 0.4113], ["Si", 0.3333, 0.5, 0.4113], ["Si", 0.5, 0.8333, 0.4113], ["Si", 0.5, 0.3333, 0.4113], ["Si", 0.6667, 0.6667, 0.4113], ["Si", 0.8333, 0.0, 0.4113], ["Si", 0.6667, 0.1667, 0.4113], ["Si", 0.8333, 0.5, 0.4113], ["Si", 0.0, 0.8333, 0.4113], ["Si", 0.0, 0.3333, 0.4113], ["C", 1.0, 0.5, 0.3984], ["C", 0.1667, 0.8333, 0.3984], ["C", 0.0, 0.0, 0.3984], ["C", 0.1667, 0.3333, 0.3984], ["C", 0.3333, 0.6667, 0.3984], ["C", 0.3333, 0.1667, 0.3984], ["C", 0.5, 0.5, 0.3984], ["C", 0.6667, 0.8333, 0.3984], ["C", 0.5, 1.0, 0.3984], ["C", 0.6667, 0.3333, 0.3984], ["C", 0.8333, 0.6667, 0.3984], ["C", 0.8333, 0.1667, 0.3984], ["Si", 1.0, 0.5, 0.3592], ["Si", 0.1667, 0.8333, 0.3592], ["Si", 0.0, 0.0, 0.3592], ["Si", 0.1667, 0.3333, 0.3592], ["Si", 0.3333, 0.6667, 0.3592], ["Si", 0.3333, 0.1667, 0.3592], ["Si", 0.5, 0.5, 0.3592], ["Si", 0.6667, 0.8333, 0.3592], ["Si", 0.5, 1.0, 0.3592], ["Si", 0.6667, 0.3333, 0.3592], ["Si", 0.8333, 0.6667, 0.3592], ["Si", 0.8333, 0.1667, 0.3592], ["C", 0.1667, 0.6667, 0.3461], ["C", 0.3333, 0.0, 0.3461], ["C", 0.1667, 0.1667, 0.3461], ["C", 0.3333, 0.5, 0.3461], ["C", 0.5, 0.8333, 0.3461], ["C", 0.5, 0.3333, 0.3461], ["C", 0.6667, 0.6667, 0.3461], ["C", 0.8333, 0.0, 0.3461], ["C", 0.6667, 0.1667, 0.3461], ["C", 0.8333, 0.5, 0.3461], ["C", 0.0, 0.8333, 0.3461], ["C", 0.0, 0.3333, 0.3461], ["H", 0.1667, 0.6667, 0.3239], ["H", 0.3333, 0.0, 0.3239], ["H", 0.1667, 0.1667, 0.3239], ["H", 0.3333, 0.5, 0.3239], ["H", 0.5, 0.8333, 0.3239], ["H", 0.5, 0.3333, 0.3239], ["H", 0.6667, 0.6667, 0.3239], ["H", 0.8333, 0.0, 0.3239], ["H", 0.6667, 0.1667, 0.3239], ["H", 0.8333, 0.5, 0.3239], ["H", 0.0, 0.8333, 0.3239], ["H", 0.0, 0.3333, 0.3239], ["Si", 0.9991, 0.5038, 0.9947], ["Si", 0.1629, 0.8417, 0.0011], ["Si", 0.0034, 0.0027, 0.001], ["Si", 0.1713, 0.3365, 0.9994], ["Si", 0.3336, 0.6631, 0.9998], ["Si", 0.3351, 0.1667, 0.0134], ["Si", 0.5013, 0.4953, 0.9979], ["Si", 0.6608, 0.8309, 0.997], ["Si", 0.4923, 0.9908, 0.0003], ["Si", 0.655, 0.3159, 0.9968], ["Si", 0.8328, 0.6707, 0.9996], ["Si", 0.8359, 0.1648, 0.9979], ["C", 0.1659, 0.67, 0.0109], ["C", 0.333, 0.9987, 0.0153], ["C", 0.168, 0.1693, 0.0146], ["C", 0.3355, 0.4989, 0.0128], ["C", 0.4971, 0.8294, 0.0131], ["C", 0.5022, 0.3323, 0.014], ["C", 0.6641, 0.6656, 0.012], ["C", 0.833, 0.9979, 0.012], ["C", 0.6644, 0.159, 0.012], ["C", 0.8279, 0.4955, 0.0098], ["C", 0.9975, 0.8344, 0.0143], ["C", 0.0022, 0.3363, 0.0109], ["Si", 0.1654, 0.6663, 0.051], ["Si", 0.3337, 0.9981, 0.0542], ["Si", 0.1651, 0.1674, 0.0538], ["Si", 0.3341, 0.5006, 0.0517], ["Si", 0.5006, 0.8326, 0.0518], ["Si", 0.5026, 0.3354, 0.0533], ["Si", 0.6657, 0.667, 0.0512], ["Si", 0.8321, 0.9984, 0.0513], ["Si", 0.6672, 0.1653, 0.0513], ["Si", 0.8323, 0.4981, 0.0504], ["Si", 0.9982, 0.8324, 0.0525], ["Si", 0.0005, 0.3351, 0.0508], ["C", 0.1667, 0.5, 0.0651], ["C", 0.3333, 0.8333, 0.0651], ["C", 0.1667, 1.0, 0.0651], ["C", 0.3333, 0.3333, 0.0651], ["C", 0.5, 0.6667, 0.0651], ["C", 0.5, 0.1667, 0.0651], ["C", 0.6667, 0.5, 0.0651], ["C", 0.8333, 0.8333, 0.0651], ["C", 0.6667, 1.0, 0.0651], ["C", 0.8333, 0.3333, 0.0651], ["C", 0.0, 0.6667, 0.0651], ["C", 0.0, 0.1667, 0.0651], ["Si", 0.1667, 0.5, 0.1044], ["Si", 0.3333, 0.8333, 0.1044], ["Si", 0.1667, 1.0, 0.1044], ["Si", 0.3333, 0.3333, 0.1044], ["Si", 0.5, 0.6667, 0.1044], ["Si", 0.5, 0.1667, 0.1044], ["Si", 0.6667, 0.5, 0.1044], ["Si", 0.8333, 0.8333, 0.1044], ["Si", 0.6667, 1.0, 0.1044], ["Si", 0.8333, 0.3333, 0.1044], ["Si", 0.0, 0.6667, 0.1044], ["Si", 0.0, 0.1667, 0.1044], ["C", 0.1667, 0.6667, 0.1174], ["C", 0.3333, 0.0, 0.1174], ["C", 0.1667, 0.1667, 0.1174], ["C", 0.3333, 0.5, 0.1174], ["C", 0.5, 0.8333, 0.1174], ["C", 0.5, 0.3333, 0.1174], ["C", 0.6667, 0.6667, 0.1174], ["C", 0.8333, 0.0, 0.1174], ["C", 0.6667, 0.1667, 0.1174], ["C", 0.8333, 0.5, 0.1174], ["C", 0.0, 0.8333, 0.1174], ["C", 0.0, 0.3333, 0.1174], ["Si", 0.1667, 0.6667, 0.1565], ["Si", 0.3333, 0.0, 0.1565], ["Si", 0.1667, 0.1667, 0.1565], ["Si", 0.3333, 0.5, 0.1565], ["Si", 0.5, 0.8333, 0.1565], ["Si", 0.5, 0.3333, 0.1565], ["Si", 0.6667, 0.6667, 0.1565], ["Si", 0.8333, 0.0, 0.1565], ["Si", 0.6667, 0.1667, 0.1565], ["Si", 0.8333, 0.5, 0.1565], ["Si", 0.0, 0.8333, 0.1565], ["Si", 0.0, 0.3333, 0.1565], ["C", 1.0, 0.5, 0.1695], ["C", 0.1667, 0.8333, 0.1695], ["C", 0.0, 0.0, 0.1695], ["C", 0.1667, 0.3333, 0.1695], ["C", 0.3333, 0.6667, 0.1695], ["C", 0.3333, 0.1667, 0.1695], ["C", 0.5, 0.5, 0.1695], ["C", 0.6667, 0.8333, 0.1695], ["C", 0.5, 1.0, 0.1695], ["C", 0.6667, 0.3333, 0.1695], ["C", 0.8333, 0.6667, 0.1695], ["C", 0.8333, 0.1667, 0.1695], ["Si", 1.0, 0.5, 0.2087], ["Si", 0.1667, 0.8333, 0.2087], ["Si", 0.0, 0.0, 0.2087], ["Si", 0.1667, 0.3333, 0.2087], ["Si", 0.3333, 0.6667, 0.2087], ["Si", 0.3333, 0.1667, 0.2087], ["Si", 0.5, 0.5, 0.2087], ["Si", 0.6667, 0.8333, 0.2087], ["Si", 0.5, 1.0, 0.2087], ["Si", 0.6667, 0.3333, 0.2087], ["Si", 0.8333, 0.6667, 0.2087], ["Si", 0.8333, 0.1667, 0.2087], ["C", 0.1667, 0.6667, 0.2218], ["C", 0.3333, 0.0, 0.2218], ["C", 0.1667, 0.1667, 0.2218], ["C", 0.3333, 0.5, 0.2218], ["C", 0.5, 0.8333, 0.2218], ["C", 0.5, 0.3333, 0.2218], ["C", 0.6667, 0.6667, 0.2218], ["C", 0.8333, 0.0, 0.2218], ["C", 0.6667, 0.1667, 0.2218], ["C", 0.8333, 0.5, 0.2218], ["C", 0.0, 0.8333, 0.2218], ["C", 0.0, 0.3333, 0.2218], ["H", 0.1667, 0.6667, 0.2439], ["H", 0.3333, 0.0, 0.2439], ["H", 0.1667, 0.1667, 0.2439], ["H", 0.3333, 0.5, 0.2439], ["H", 0.5, 0.8333, 0.2439], ["H", 0.5, 0.3333, 0.2439], ["H", 0.6667, 0.6667, 0.2439], ["H", 0.8333, 0.0, 0.2439], ["H", 0.6667, 0.1667, 0.2439], ["H", 0.8333, 0.5, 0.2439], ["H", 0.0, 0.8333, 0.2439], ["H", 0.0, 0.3333, 0.2439], ["O", 0.4259, 0.668, 0.7659], ["La", 0.6364, 0.0974, 0.706], ["La", 0.411, 0.8476, 0.8507], ["Ti", 0.4681, 0.251, 0.7461], ["O", 0.4593, 0.4097, 0.733], ["O", 0.665, 0.8465, 0.6037], ["La", 0.9416, 0.6852, 0.8182], ["O", 0.642, 0.2841, 0.7342], ["O", 0.1538, 0.6479, 0.8297], ["La", 0.7666, 0.4908, 0.9391], ["N", 0.2667, 0.2102, 0.8518], ["O", 0.8865, 0.6913, 0.6028], ["O", 0.7352, 0.9705, 0.7294], ["O", 0.8209, 0.3385, 0.9056], ["La", 0.792, 0.1568, 0.8675], ["O", 0.04, 0.032, 0.968], ["O", 0.1362, 0.8636, 0.7892], ["La", 0.314, 0.4952, 0.6322], ["La", 0.1985, 0.1034, 0.8047], ["N", 0.5973, 0.7725, 0.6695], ["La", 0.1346, 0.9197, 0.6257], ["O", 0.9474, 0.3844, 0.7657], ["La", 0.6599, 0.6757, 0.8656], ["Ti", 0.0132, 0.4857, 0.7326], ["N", 0.09, 0.3857, 0.6554], ["O", 0.0232, 0.5083, 0.6015], ["O", 0.4244, 0.8766, 0.723], ["O", 0.3402, 0.1103, 0.7218], ["La", 0.6905, 0.4905, 0.6997], ["La", 0.4525, 0.2349, 0.8814], ["O", 0.2573, 0.0859, 0.911], ["O", 0.181, 0.3025, 0.7875], ["O", 0.9923, 0.9943, 0.6007], ["O", 0.8947, 0.0868, 0.9047], ["O", 0.467, 0.3796, 0.6695], ["O", 0.2469, 0.7214, 0.894], ["N", 0.0936, 0.6876, 0.736], ["O", 0.485, 0.0187, 0.6018], ["N", 0.8914, 0.4225, 0.6982], ["O", 0.72, 0.6742, 0.9113], ["La", 0.2555, 0.2444, 0.6974], ["La", 0.6435, 0.0892, 0.9385], ["O", 0.1734, 0.8873, 0.9685], ["La", 0.6299, 0.2019, 0.8102], ["O", 0.9527, 0.9882, 0.7837], ["La", 0.3034, 0.1791, 0.9539], ["La", 0.5267, 0.7215, 0.7205], ["O", 0.1598, 0.3191, 0.6016], ["O", 0.5138, 0.079, 0.6649], ["Ti", 0.2915, 0.4005, 0.8601], ["La", 0.3185, 0.8111, 0.7709], ["N", 0.8412, 0.1615, 0.9626], ["La", 0.9444, 0.8062, 0.7546], ["La", 0.7279, 0.8976, 0.8088], ["N", 0.4974, 0.4822, 0.6068], ["La", 0.4789, 0.6038, 0.9339], ["N", 0.648, 0.83, 0.9616], ["La", 0.5049, 0.2477, 0.6311], ["La", 0.2278, 0.8683, 0.6989], ["O", 0.8173, 0.167, 0.6006], ["La", 0.856, 0.9022, 0.6891], ["La", 0.0363, 0.541, 0.8733], ["La", 0.6906, 0.6749, 0.6301], ["O", 0.3437, 0.6815, 0.6029], ["Ti", 0.9849, 0.32, 0.6874], ["N", 0.4986, 0.4602, 0.9634], ["O", 0.3065, 0.1384, 0.6017], ["O", 0.188, 0.3248, 0.9656], ["N", 0.0056, 0.5179, 0.9588], ["N", 0.5462, 0.1122, 0.8556], ["La", 0.22, 0.7496, 0.9416], ["O", 0.3319, 0.65, 0.9658], ["O", 0.0332, 0.0102, 0.7244], ["La", 0.45, 0.4904, 0.7877], ["O", 0.7265, 0.6722, 0.796], ["O", 0.4057, 0.5391, 0.8331], ["N", 0.1031, 0.3666, 0.7191], ["O", 0.5116, 0.9436, 0.8027], ["La", 0.4861, 0.8785, 0.6385], ["La", 0.962, 0.1557, 0.6301], ["N", 0.4226, 0.449, 0.8891], ["N", 0.4447, 0.2384, 0.7846], ["O", 0.8552, 0.1254, 0.6783], ["O", 0.8359, 0.1544, 0.8165], ["N", 0.64, 0.8756, 0.8568], ["N", 0.6186, 0.2753, 0.962], ["O", 0.1176, 0.0455, 0.6629], ["O", 0.8478, 0.6964, 0.9662], ["O", 0.6887, 0.3518, 0.6024], ["La", 0.0167, 0.3221, 0.9342], ["O", 0.8446, 0.6638, 0.6655], ["La", 0.051, 0.3984, 0.8118], ["La", 0.8503, 0.8931, 0.9387], ["La", 0.0585, 0.041, 0.8779], ["N", 0.0906, 0.3614, 0.865], ["O", 0.4529, 0.9654, 0.9671], ["O", 0.7502, 0.7025, 0.7222], ["La", 0.9892, 0.5591, 0.6446], ["La", 0.9659, 0.1625, 0.7532], ["N", 0.2057, 0.7809, 0.6534], ["O", 0.8495, 0.4295, 0.8347], ["N", 0.931, 0.8389, 0.8496]]}, "definitions": "The barrier for holes is the channel's valence edge less the insulator's, and that for electrons is the insulator's conduction edge less the channel's. By our own rule, the glass's valence edge passes over one filled level for every 20 anions, which in oxides usually puts it 0.2 to 0.7 eV under the highest, and with nitrogen can put it further. Its conduction edge passes over up to as many empty levels that are spread over fewer than ten atoms.", "run_times": ["r²SCAN and HSE06 on the channel's crystal (8 atoms): 8 s on 16 vCPUs (Intel Xeon).", "melt, quench and vibrations of the glass with PET-MAD, 6 runs (94 atoms): 1,612 to 3,004 s each on 4 vCPUs (AMD EPYC).", "r²SCAN relaxation of the glass in the DFT code, 6 runs (94 atoms): 431 to 1,083 s each on 16 vCPUs (Intel Xeon).", "levels of the glass in the DFT code, once with HSE06 and twice with dielectric-dependent PBE0, 6 runs (94 atoms): 451 to 724 s each on 16 vCPUs (Intel Xeon).", "melt and quench of the insulator on the channel with PET-MAD, 10 runs (270 atoms): 1,192 to 2,024 s each on 16 vCPUs (AMD EPYC).", "r²SCAN relaxation of the stack in the DFT code, 10 runs (366 atoms): 416 to 1,172 s each on 16 vCPUs (Intel Xeon)."]}